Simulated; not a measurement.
{"formula": "La8Ru3Ir", "space_group": "Cm", "property": "Mössbauer parameters", "of": {"nucleus": "99Ru"}, "method": {"name": "r²SCAN", "program": "dft", "known_error": "In our tests its isomer shifts missed 11 measured ones by 0.06 mm/s on average, of a range of 1.9."}, "notes": ["The parameters are for atoms at rest. Velocities are for the γ ray of 89.4 keV. The coupling is eQVzz, for the excited level's tabulated quadrupole moment Q of +231 mb (Stone, IAEA, INDC(NDS)-0833, 2021). A site's number counts its element's sites in the structure's order.", "The isomer shift is against Ru metal, from the density at the nucleus by a straight line that is fitted to the measured shifts of 11 sites. Four of those are complex ions, which we calculated in salts of our own choice. We haven't compared this nucleus's calculated couplings with measured ones.", "Spin–orbit coupling is left out, which can move the gradients at and beside Ir. In our tests it moved some heavy elements' by next to nothing, and Bi's in Bi₂Se₃ by over half.", "Where the asymmetry is near 1, the signs and Vzz's axis say little."], "caution": "Some of these results are doubtful; see the notes after them.", "values": {"sites": {"Ru1": {"isomer_shift_mm_per_s": 0.15, "quadrupole_coupling_mm_per_s": -0.39, "Vzz_1e21_V_per_m2": -5.04, "asymmetry": 0.7, "Vzz_axis": "along c"}, "Ru2": {"isomer_shift_mm_per_s": 0.13, "quadrupole_coupling_mm_per_s": 0.24, "Vzz_1e21_V_per_m2": 3.1, "asymmetry": 0.67, "Vzz_axis": "at 27° to its shortest bond (to La)"}, "Ru3": {"isomer_shift_mm_per_s": 0.1, "quadrupole_coupling_mm_per_s": 0.09, "Vzz_1e21_V_per_m2": 1.17, "asymmetry": 0.98}}, "mean_isomer_shift_mm_per_s": 0.13}, "structure": {"cell": {"a": 17.304, "b": 5.651, "c": 9.196, "beta": 108.26}, "sites": [["La", "2a", 0, 0, 0], ["La", "2a", 0.0977, 0, 0.6662], ["La", "2a", 0.2064, 0, 0.355], ["La", "2a", 0.3081, 0, 0.005], ["La", "2a", 0.428, 0, 0.676], ["La", "2a", 0.5345, 0, 0.3202], ["La", "2a", 0.774, 0, 0.6951], ["La", "2a", 0.8828, 0, 0.3424], ["Ru", "2a", 0.0549, 0, 0.3038], ["Ru", "2a", 0.2571, 0, 0.7226], ["Ru", "2a", 0.953, 0, 0.7141], ["Ir", "2a", 0.3642, 0, 0.323]], "relaxed_in": "r²SCAN", "starting_structure": "a calculated one from the Alexandria database"}, "ground_state": {"method": "r²SCAN", "program": "dft", "energy_above_hull_meV_per_atom": 87, "magnetic_order": "none"}, "notes_on_the_results": {"notes": ["At Ru3 the asymmetry is so near 1 that the quadrupole coupling and Vzz have no sign.", "By Löwdin's projections, Ru1's d orbitals hold 7.57 electrons, and dxy + dx²−y² − (dxz + dyz)/2 − dz² is −0.01, with z along the axis of Vzz; Ru2's d orbitals hold 7.56 electrons, and dxy + dx²−y² − (dxz + dyz)/2 − dz² is +0.08, with z along the axis of Vzz; Ru3's d orbitals hold 7.58 electrons, and dxy + dx²−y² − (dxz + dyz)/2 − dz² is +0.05, with z along the axis of Vzz. These counts move charge from anions to cations, so they compare only between sites with like neighbours, and to about 0.03 electron. A positive imbalance makes Vzz more positive, but uneven p orbitals, which aren't counted, often outweigh it."]}, "run_times": {"this_property": ["r²SCAN single point with electric field gradients, 2 runs (12 atoms): 53 s (225 k-points) and 1.9 min (525 k-points) on 16 vCPUs (Intel Xeon).", "r²SCAN single point (12 atoms, 225 k-points): 53 s on 16 vCPUs (Intel Xeon).", "Together these used 59 vCPU-minutes."]}}